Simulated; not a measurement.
{"guest": "Ga", "face": "RuAl(100)", "about": "Ga in place of Ru, from the face inwards. That bears on whether it gathers at the face of a growing film of RuAl, or is buried in it. The face was cut from the crystal with a = 2.99 Å, with Al outermost.", "method": "Plane-wave PAW DFT in VASP 6.6.1, with its usual datasets at 450 eV. rev-vdW-DF2 made the structures, from the proposals of the learned potential PET-MAD. RPBE, BEEF-vdW and r²SCAN+rVV10 are single points on those, with all lengths scaled to each one's own lattice. The face is an ideal one, in a small cell with no other defect, and energies are electronic unless they say otherwise. The slab is Al40Ru32, 11.8 Å thick with its lowest 24 atoms held, in a cell of 0.72 nm² by 25.5 Å. Its k-mesh is 3×3 for structures and 4×4 shifted for energies, which are extrapolated from a Gaussian smearing of 0.2 eV, and have a dipole correction. The slab's runs have no spin, and each state was tested for a magnet from one start in rev-vdW-DF2. Against rev-vdW-DF2's, lengths are +1.0% in RPBE, +0.6% in BEEF-vdW, -0.4% in r²SCAN+rVV10. The guest is counted from GaH3 less 3/2 H2, in the gas, and the atom that it replaces from solid Ru, which needn't be in equilibrium with this compound.", "search": "One Ru atom was replaced in each of 2 of its planes. At each site, PET-MAD relaxed 32 starts up to 1.5 Å off the site, and DFT the lowest one or two that stayed within 2.4 Å of it and left the other atoms on theirs. Any structure in which whole planes of the film had slid was set aside, even if lower, since these values are for the unfaulted film. The guest may be lower between the atoms, on top of the face, or where a neighbour has filled the site, none of which is sought here, and nor is any barrier.", "known_errors": ["Our check against measurements, mostly quoted ones, had only lone atoms in pure metals, with no halogen and only two on a lattice site. It added the interstitials' zero-point energies. For the deepest H's energy against the enthalpy of solution in the bulk, in 14 cases (H), rev-vdW-DF2 was off by a mean 0.11 eV (24% of their mean size), and by 21% in the changes between them, which met our mark. The first figure is 42% in RPBE, 52% in BEEF-vdW and 23% in r²SCAN+rVV10. For the face's state against the deepest, beside the enthalpy of segregation, in 15 cases (C, S, Si and H), rev-vdW-DF2 was off by a mean 0.29 eV (23% of their mean size), and by 56% in the changes between them, which missed our mark. The first figure is 25% in RPBE, 25% in BEEF-vdW and 30% in r²SCAN+rVV10. Those on a lattice site were off by 0.70 eV (50%) and 0.75 eV (79%), against measurements that we had marked beforehand as weak.", "In random samples, the differences between a case's states and tops moved by a mean 0.01 eV (1% of their mean size) and at most 0.10 eV, in 174 cases, with two more k-points each way in rev-vdW-DF2. Lone atoms' formation energies then moved by a mean 0.01 eV (1% of their mean size) and at most 0.14 eV, in 171 cases. The Bader charges' grid wasn't tested.", "Our DFT code, a second code with its own datasets, differed on the energies between states and tops by a mean 0.02 eV (1% of their mean size) and at most 0.14 eV, in 122 cases, and in r²SCAN+rVV10 by a mean 0.02 eV (1% of their mean size) and at most 0.15 eV, in 122 cases. It didn't repeat the formation energies.", "On lattice sites, a larger slab moved those differences in rev-vdW-DF2 by a mean 0.11 eV (13% of their mean size) and at most 0.53 eV, in 18 cases, and the formation energies by a mean 0.09 eV (5% of their mean size) and at most 0.59 eV, in 20 cases.", "Between the atoms, a larger slab moved those differences in rev-vdW-DF2 by a mean 0.08 eV (4% of their mean size) and at most 0.37 eV, in 9 cases, and the formation energies by a mean 0.05 eV (4% of their mean size) and at most 0.20 eV, in 9 cases.", "With three times the starts, on the same potential, 1 of 119 states and 1 of 15 tops were new or over 0.05 eV lower."], "sites": [{"site_under_the_outermost_atoms_Å": 1.3, "the_guest_lies": "in the site", "formation_energy_eV": {"rev-vdW-DF2": -0.18, "RPBE": 0.27, "BEEF-vdW": 0.12, "r²SCAN+rVV10": -0.14, "range": "0.45 eV, 254% of their mean size", "signs": "differ"}, "energy_over_that_at_4.3_Å_eV": {"rev-vdW-DF2": 0.88, "RPBE": 0.96, "BEEF-vdW": 0.98, "r²SCAN+rVV10": 1.13, "range": "0.25 eV, 25% of their mean size", "signs": "agree"}, "in_rev-vdW-DF2": {"move_off_the_site_Å": 0.29, "height_over_the_clean_face's_outermost_atoms_Å": -1.55, "nearest_neighbours_Å": {"Al": [2.62, 2.62, 2.62, 2.62, 2.75, 2.75, 2.75, 2.75], "Ru": [2.65, 2.9, 2.9, 2.9, 2.9]}, "bader_charge_e": -0.5, "largest_move_of_a_film_atom_Å": 0.18, "it_and_its_neighbours_Å": "Ga 0.00 0.00 -1.55; Al 2.25 0.00 -2.88; Al 0.00 -2.25 -2.88; Al 0.00 2.25 -2.88; Al -2.25 0.00 -2.88; Ru 0.00 0.00 -4.20; Al 0.00 2.14 0.17; Al -2.14 0.00 0.17; Al 2.14 0.00 0.17; Al 0.00 -2.14 0.17; Ru -2.04 2.04 -1.21; Ru 2.04 -2.04 -1.21; Ru 2.04 2.04 -1.21; Ru -2.04 -2.04 -1.21"}}, {"site_under_the_outermost_atoms_Å": 4.3, "the_guest_lies": "in the site", "formation_energy_eV": {"rev-vdW-DF2": -1.06, "RPBE": -0.69, "BEEF-vdW": -0.86, "r²SCAN+rVV10": -1.27, "range": "0.58 eV, 60% of their mean size", "signs": "agree"}, "in_rev-vdW-DF2": {"move_off_the_site_Å": 0.01, "height_over_the_clean_face's_outermost_atoms_Å": -4.29, "nearest_neighbours_Å": {"Al": [2.71, 2.71, 2.71, 2.71, 2.72, 2.72, 2.72, 2.72], "Ru": [2.91, 2.91, 2.91, 2.91, 2.91, 2.91]}, "bader_charge_e": -0.46, "largest_move_of_a_film_atom_Å": 0.15, "it_and_its_neighbours_Å": "Ga 0.00 0.00 -4.29; Al 0.00 2.22 -5.85; Al 2.22 0.00 -5.85; Al -2.22 0.00 -5.85; Al 0.00 -2.22 -5.85; Al 0.00 -2.23 -2.73; Al -2.23 0.00 -2.73; Al 2.23 0.00 -2.73; Al 0.00 2.23 -2.73; Ru -2.06 2.06 -4.27; Ru -2.06 -2.06 -4.27; Ru 2.06 2.06 -4.27; Ru 2.06 -2.06 -4.27; Ru 0.00 0.00 -7.20; Ru 0.00 0.00 -1.38"}}], "run_times": ["rev-vdW-DF2 single points on a crystal at several volumes in VASP, 2 runs (2 atoms): 370 to 379 s each on 16 vCPUs (AMD EPYC).", "RPBE single points on a crystal at several volumes in VASP, 2 runs (2 atoms): 29 to 45 s each on 16 vCPUs (AMD EPYC).", "BEEF-vdW single points on a crystal at several volumes in VASP, 2 runs (2 atoms): 378 to 384 s each on 16 vCPUs (AMD EPYC).", "r²SCAN+rVV10 single points on a crystal at several volumes in VASP, 2 runs (2 atoms): 96 to 132 s each on 16 vCPUs (AMD EPYC).", "a search with the learned potential PET-MAD, 3 runs (72 atoms): 31 to 45 s each on 16 vCPUs (AMD EPYC, Intel Xeon).", "rev-vdW-DF2 relaxation of a slab in VASP, with the learned potential PET-MAD choosing the steps, 4 runs (72 atoms): 780 to 1,344 s each on 16 vCPUs (AMD EPYC, Intel Xeon).", "rev-vdW-DF2 single point on a slab in VASP, with Bader's charges by critic2, 3 runs (72 atoms): 722 to 780 s each on 16 vCPUs (AMD EPYC, Intel Xeon).", "RPBE, BEEF-vdW and r²SCAN+rVV10 single points on a slab in VASP, 3 runs (72 atoms): 3,585 to 4,020 s each on 16 vCPUs (AMD EPYC, Intel Xeon).", "rev-vdW-DF2 test for spin in VASP, 3 runs (72 atoms): 2,073 to 2,322 s each on 16 vCPUs (AMD EPYC, Intel Xeon).", "rev-vdW-DF2 relaxation of a molecule, and its single points in four functionals, in VASP, 2 runs (2 to 4 atoms): 132 to 321 s each on 16 vCPUs (AMD EPYC)."]}